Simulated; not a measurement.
{"formula": "Mg4Rh5In", "space_group": "P4/mmm", "property": "plasma frequency and Fermi velocity", "method": {"name": "r²SCAN", "program": "The DFT code and BoltzTraP2 26.3.1", "known_error": "In our tests on 28 metals, its plasma frequencies missed the measured ones by 13% in the median and were mostly too high, most of all in the magnets Fe and FeSn, at 1.7 and 2.6 times the measured."}, "notes": ["BoltzTraP2 interpolated the bands from 330 irreducible k-points. The sums over the Fermi surface are at 300 K, without spin–orbit coupling. The plasma frequency is Drude's, unscreened. All electrons are taken to have one mean free path λ, which isn't calculated. Correlations that make electrons heavier are left out."], "structure": {"cell": {"a": 3.121, "c": 15.514}, "sites": [["Mg", "2g", 0, 0, 0.0985], ["Mg", "2g", 0, 0, 0.2951], ["Rh", "1c", 0.5, 0.5, 0], ["Rh", "2h", 0.5, 0.5, 0.1968], ["Rh", "2h", 0.5, 0.5, 0.3962], ["In", "1b", 0, 0, 0.5]], "relaxed_in": "r²SCAN", "starting_structure": "a calculated one, made by putting other elements into a structure from the Materials Project or the Crystallography Open Database and relaxing it with the learned potential PET-OMat"}, "values": {"plasma_frequency_eV": 6.04, "rms_fermi_velocity_1e5_m_per_s": 7.17, "resistivity_times_mean_free_path_1e-16_ohm_m2": 10.0, "lowest_plasma_frequency_eV": 5.05, "highest_plasma_frequency_eV": 6.48, "resistivity_times_mean_free_path_along_best_axis_1e-16_ohm_m2": 8.55, "resistivity_times_mean_free_path_along_worst_axis_1e-16_ohm_m2": 15.4}, "ground_state": {"method": "r²SCAN", "program": "dft", "energy_above_hull_meV_per_atom": 19, "magnetic_order": "none"}, "notes_on_the_results": {"notes": ["The plasma frequency is 6.48 eV in the ab plane and 5.05 along c, with a root mean square of 6.04. On their own k-mesh, these sums have 0.41 states per eV and atom at the Fermi level.", "The resistivity times λ is 8.55 × 10⁻¹⁶ Ω m² in the ab plane and 15.4 along c, with a harmonic mean of 10.0."]}, "run_times": {"this_property": ["r²SCAN single point with band energies (10 atoms, 324 k-points, bands at 63 k-points): 20 s on 4 vCPUs (AMD EPYC).", "r²SCAN single point with band energies, 4 runs (10 atoms, 324 k-points): from 10 s (bands at 144 k-points) to 17 s (bands at 320 k-points) on 16 vCPUs (AMD EPYC), summing to 53 s.", "BoltzTraP2, band interpolation and Boltzmann transport, 3 runs (10 atoms, 12 bands): from 12 s (330 irreducible k-points) to 20 s (144 irreducible k-points) on 4 vCPUs (Intel Xeon), summing to 45 s.", "Together these used 18 vCPU-minutes."]}}